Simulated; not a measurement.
{"formula": "Yb2ScTaO6", "space_group": "P2_1/c", "property": "Bader charges", "method": {"name": "r²SCAN, with Bader's analysis of the density", "program": "our DFT code", "known_error": "In our tests on over 100 crystals, our DFT code's and VASP's mean charges of an element differed by 0.01 e in the median, and by about 0.3 e at most, in perchlorates, where our DFT code's match a calculation with all the electrons."}, "notes": ["A Bader charge is not an oxidation state: in a salt it's usually smaller, and in an alloy it also counts how the atoms share the space.", "Our own script averages the atoms' charges, and gives any maximum of the density on a bond between two like atoms of a non-metal or metalloid to those atoms.", "The values leave out spin–orbit coupling.", "The remaining notes are on the crystal's structure and ground state.", "r²SCAN binds trivalent Yb too weakly, by about 0.6 eV for each Yb atom beyond its usual error, and divalent YbCl₂ by 0.4, in our tests against measurement.", "r²SCAN puts ytterbium's filled 4f states too high, so the real gap may be much wider than r²SCAN's.", "The ground state's two gaps alone don't show whether spin–orbit coupling has inverted the bands.", "With spin–orbit coupling a gap in r²SCAN is usually too narrow, unless the bands are inverted, so it needn't be nearer the real one than the gap without."], "structure": {"cell": {"a": 5.454, "b": 5.694, "c": 9.54, "beta": 124.73}, "sites": [["Yb", "4e", 0.2306, 0.0621, 0.7486], ["Sc", "2a", 0, 0, 0], ["Ta", "2d", 0.5, 0, 0.5], ["O", "4e", 0.1495, 0.1949, 0.4461], ["O", "4e", 0.2509, 0.7084, 0.4409], ["O", "4e", 0.3645, 0.0367, 0.2566]], "relaxed_in": "r²SCAN", "starting_structure": "a guess, made by putting other elements into another crystal's structure, and relaxing or resizing it with learned potentials"}, "values": {"mean_charges_e": {"Yb": 1.72, "Sc": 2.05, "Ta": 2.86, "O": -1.39}, "mean_basin_volumes_Å3": {"Yb": 13.7, "Sc": 8.3, "Ta": 9.2, "O": 12.8}}, "ground_state": {"method": "r²SCAN", "program": "our DFT code", "energy_above_hull_meV_per_atom": 13, "magnetic_order": "none"}, "run_times": {"this_property": ["Our DFT code, r²SCAN single point with Bader charges (20 atoms, 160 k-points): 31 s on 16 vCPUs (Intel Xeon)."]}}